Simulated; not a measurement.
{"material": "amorphous Y₀.₈Sr₀.₂O₁.₀₂N₀.₂₅ on GaN", "family": "amorphous insulators on GaN and silicon carbide", "design": {"channel": "GaN", "host": "Y", "guest": "Sr", "share": 0.2, "nitrogen": 0.2}, "what": "one periodic stack of amorphous Y₀.₈Sr₀.₂O₁.₀₂N₀.₂₅ and GaN(0001), with two interfaces", "formula": "Ga120Sr9Y37H18N133O54", "method": "Quenched from the melt with the learned potential PET-MAD, and partly relaxed in r²SCAN with the channel's inner planes held. The barriers use this stack's line-up, HSE06 edges for the channel, and dielectric-dependent PBE0 edges for the vibrating glass. The channel is two mirrored halves, whose backs are capped with hydrogen and face each other across a gap.", "check_against_measurements": {"summary": "Barriers for holes were compared with 18 photoemission values from three groups, mostly of simple oxides on GaN. A change of insulator within one group's values was 0.63 eV off, against 1.03 eV for predicting no change, but among the metal oxides alone it was hardly better than predicting no change. Barriers for electrons failed the same check (1.6 eV off, no better than no change), and oxynitrides, the interface's own dipole and the other properties are unchecked.", "properties": {"barrier for holes": {"bar": "missed, with an error in a change of 0.63 eV, where 0.5 was allowed and predicting no change gives 1.03", "least_change_taken_as_resolved": "0.65 eV"}}, "failed": {"barrier for electrons": "an error in a change of 1.63 eV, against a bar of 0.50 and 1.60 for predicting no change"}}, "known_limit": "Against 12 measured cases on GaN and SiC, ten of this method's conduction edges were within about 0.8 eV, as often high as low. MgO's was about 3 eV too low, and that of an oxide of Al and Ti 1.5 eV too high. So a change in the barrier for electrons between insulators was no better than predicting none.", "caveats": ["By our own rule, a cell is partly crystallised if its cations' strongest Bragg peak is over half a perfect crystal's. Glassy ones have 0.15 to 0.4 of it, and some lie between.", "The hybrid's gaps of these glasses can miss those of real films by about 2 eV either way. Silica's is 9.9 eV against a measured 8.9 (Afanas'ev and Stesmans, 2000), and MgO's barriers on GaN are 2.3 eV for holes and 0.1 for electrons, against a measured 1.2 and 2.8 (Supardan and colleagues, 2019)."], "quench_ps": 13.8, "partly_crystallised": false, "strongest_bragg_peak_of_the_cations": 0.245, "barriers_ev": {"electrons": 0.552, "holes": -0.112}, "r2scan_gap_at_one_k_point_ev": 1.672, "largest_force_left_ev_angstrom": 0.134, "structure_from_learned_potential": {"lattice_angstrom": [[9.567, 5.524, 0.0], [-9.567, 5.524, 0.0], [0.0, 0.0, 48.47]], "sites_fractional": [["Ga", 0.0007, 0.4901, 0.5798], ["Ga", 0.1636, 0.8388, 0.579], ["Ga", 0.0015, 0.0174, 0.5796], ["Ga", 0.1908, 0.3463, 0.5785], ["Ga", 0.3312, 0.6793, 0.5795], ["Ga", 0.3361, 0.1635, 0.5793], ["Ga", 0.4813, 0.4976, 0.5794], ["Ga", 0.6724, 0.8252, 0.5831], ["Ga", 0.5106, 0.0065, 0.569], ["Ga", 0.6632, 0.3431, 0.5785], ["Ga", 0.8418, 0.6671, 0.5823], ["Ga", 0.8199, 0.162, 0.5821], ["N", 0.1593, 0.6677, 0.5666], ["N", 0.3361, 0.9984, 0.5647], ["N", 0.1749, 0.1717, 0.5655], ["N", 0.3341, 0.5189, 0.5627], ["N", 0.5081, 0.8359, 0.5662], ["N", 0.4938, 0.3356, 0.5657], ["N", 0.6656, 0.6566, 0.5678], ["N", 0.8272, 0.9989, 0.5668], ["N", 0.6691, 0.1803, 0.5634], ["N", 0.8389, 0.5008, 0.5664], ["N", 0.9981, 0.8431, 0.567], ["N", 0.0033, 0.3242, 0.5678], ["Ga", 0.1654, 0.6661, 0.5258], ["Ga", 0.3313, 0.9999, 0.5241], ["Ga", 0.1672, 0.167, 0.5253], ["Ga", 0.3336, 0.5019, 0.524], ["Ga", 0.5012, 0.8299, 0.5249], ["Ga", 0.4992, 0.3339, 0.5254], ["Ga", 0.6669, 0.6649, 0.5267], ["Ga", 0.8319, 0.9995, 0.5263], ["Ga", 0.6703, 0.1713, 0.5237], ["Ga", 0.8347, 0.501, 0.5259], ["Ga", 0.9984, 0.8343, 0.5262], ["Ga", 0.0005, 0.3316, 0.5264], ["N", 0.0, 0.5, 0.5121], ["N", 0.1667, 0.8333, 0.5121], ["N", 0.0, 0.0, 0.5121], ["N", 0.1667, 0.3333, 0.5121], ["N", 0.3333, 0.6667, 0.5121], ["N", 0.3333, 0.1667, 0.5121], ["N", 0.5, 0.5, 0.5121], ["N", 0.6667, 0.8333, 0.5121], ["N", 0.5, 0.0, 0.5121], ["N", 0.6667, 0.3333, 0.5121], ["N", 0.8333, 0.6667, 0.5121], ["N", 0.8333, 0.1667, 0.5121], ["Ga", 0.0, 0.5, 0.4717], ["Ga", 0.1667, 0.8333, 0.4717], ["Ga", 0.0, 0.0, 0.4717], ["Ga", 0.1667, 0.3333, 0.4717], ["Ga", 0.3333, 0.6667, 0.4717], ["Ga", 0.3333, 0.1667, 0.4717], ["Ga", 0.5, 0.5, 0.4717], ["Ga", 0.6667, 0.8333, 0.4717], ["Ga", 0.5, 0.0, 0.4717], ["Ga", 0.6667, 0.3333, 0.4717], ["Ga", 0.8333, 0.6667, 0.4717], ["Ga", 0.8333, 0.1667, 0.4717], ["N", 0.1667, 0.6667, 0.4585], ["N", 0.3333, 1.0, 0.4585], ["N", 0.1667, 0.1667, 0.4585], ["N", 0.3333, 0.5, 0.4585], ["N", 0.5, 0.8333, 0.4585], ["N", 0.5, 0.3333, 0.4585], ["N", 0.6667, 0.6667, 0.4585], ["N", 0.8333, 1.0, 0.4585], ["N", 0.6667, 0.1667, 0.4585], ["N", 0.8333, 0.5, 0.4585], ["N", 0.0, 0.8333, 0.4585], ["N", 1.0, 0.3333, 0.4585], ["Ga", 0.1667, 0.6667, 0.4181], ["Ga", 0.3333, 1.0, 0.4181], ["Ga", 0.1667, 0.1667, 0.4181], ["Ga", 0.3333, 0.5, 0.4181], ["Ga", 0.5, 0.8333, 0.4181], ["Ga", 0.5, 0.3333, 0.4181], ["Ga", 0.6667, 0.6667, 0.4181], ["Ga", 0.8333, 1.0, 0.4181], ["Ga", 0.6667, 0.1667, 0.4181], ["Ga", 0.8333, 0.5, 0.4181], ["Ga", 0.0, 0.8333, 0.4181], ["Ga", 1.0, 0.3333, 0.4181], ["N", 0.0, 0.5, 0.4049], ["N", 0.1667, 0.8333, 0.4049], ["N", 0.0, 0.0, 0.4049], ["N", 0.1667, 0.3333, 0.4049], ["N", 0.3333, 0.6667, 0.4049], ["N", 0.3333, 0.1667, 0.4049], ["N", 0.5, 0.5, 0.4049], ["N", 0.6667, 0.8333, 0.4049], ["N", 0.5, 0.0, 0.4049], ["N", 0.6667, 0.3333, 0.4049], ["N", 0.8333, 0.6667, 0.4049], ["N", 0.8333, 0.1667, 0.4049], ["Ga", 0.0, 0.5, 0.3645], ["Ga", 0.1667, 0.8333, 0.3645], ["Ga", 0.0, 0.0, 0.3645], ["Ga", 0.1667, 0.3333, 0.3645], ["Ga", 0.3333, 0.6667, 0.3645], ["Ga", 0.3333, 0.1667, 0.3645], ["Ga", 0.5, 0.5, 0.3645], ["Ga", 0.6667, 0.8333, 0.3645], ["Ga", 0.5, 0.0, 0.3645], ["Ga", 0.6667, 0.3333, 0.3645], ["Ga", 0.8333, 0.6667, 0.3645], ["Ga", 0.8333, 0.1667, 0.3645], ["N", 0.1667, 0.6667, 0.3513], ["N", 0.3333, 1.0, 0.3513], ["N", 0.1667, 0.1667, 0.3513], ["N", 0.3333, 0.5, 0.3513], ["N", 0.5, 0.8333, 0.3513], ["N", 0.5, 0.3333, 0.3513], ["N", 0.6667, 0.6667, 0.3513], ["N", 0.8333, 1.0, 0.3513], ["N", 0.6667, 0.1667, 0.3513], ["N", 0.8333, 0.5, 0.3513], ["N", 0.0, 0.8333, 0.3513], ["N", 1.0, 0.3333, 0.3513], ["H", 0.3333, 1.0, 0.3303], ["H", 0.1667, 0.1667, 0.3303], ["H", 0.3333, 0.5, 0.3303], ["H", 0.5, 0.8333, 0.3303], ["H", 0.6667, 0.6667, 0.3303], ["H", 0.6667, 0.1667, 0.3303], ["H", 0.8333, 0.5, 0.3303], ["H", 0.0, 0.8333, 0.3303], ["H", 1.0, 0.3333, 0.3303], ["Ga", 0.9932, 0.5154, 0.0031], ["Ga", 0.1876, 0.8357, 0.0056], ["Ga", 0.0065, 0.9939, 0.9932], ["Ga", 0.169, 0.3393, 0.9968], ["Ga", 0.3346, 0.6831, 0.0012], ["Ga", 0.3314, 0.1659, 0.9982], ["Ga", 0.5061, 0.5046, 0.9974], ["Ga", 0.6672, 0.8333, 0.9967], ["Ga", 0.4778, 0.9771, 0.0013], ["Ga", 0.6585, 0.3295, 0.0094], ["Ga", 0.8546, 0.6602, 0.9973], ["Ga", 0.8334, 0.1771, 0.9997], ["N", 0.1661, 0.6618, 0.0174], ["N", 0.3374, 0.0124, 0.0166], ["N", 0.164, 0.1684, 0.0104], ["N", 0.3382, 0.5089, 0.0104], ["N", 0.5089, 0.8327, 0.0154], ["N", 0.4939, 0.335, 0.0134], ["N", 0.6812, 0.6696, 0.0096], ["N", 0.8386, 0.0056, 0.0094], ["N", 0.6547, 0.1571, 0.0115], ["N", 0.8221, 0.4928, 0.0175], ["N", 0.0111, 0.8346, 0.0119], ["N", 0.0016, 0.344, 0.0117], ["Ga", 0.1671, 0.6657, 0.0562], ["Ga", 0.3344, 0.0028, 0.0554], ["Ga", 0.1651, 0.1658, 0.0517], ["Ga", 0.3338, 0.5011, 0.0522], ["Ga", 0.5017, 0.8326, 0.0546], ["Ga", 0.4959, 0.3334, 0.0543], ["Ga", 0.6692, 0.6673, 0.0517], ["Ga", 0.8346, 0.9996, 0.0515], ["Ga", 0.6654, 0.1629, 0.0542], ["Ga", 0.8338, 0.5016, 0.0564], ["Ga", 0.0005, 0.8345, 0.0528], ["Ga", 0.0016, 0.3351, 0.0529], ["N", 0.0, 0.5, 0.0668], ["N", 0.1667, 0.8333, 0.0668], ["N", 0.0, 0.0, 0.0668], ["N", 0.1667, 0.3333, 0.0668], ["N", 0.3333, 0.6667, 0.0668], ["N", 0.3333, 0.1667, 0.0668], ["N", 0.5, 0.5, 0.0668], ["N", 0.6667, 0.8333, 0.0668], ["N", 0.5, 0.0, 0.0668], ["N", 0.6667, 0.3333, 0.0668], ["N", 0.8333, 0.6667, 0.0668], ["N", 0.8333, 0.1667, 0.0668], ["Ga", 0.0, 0.5, 0.1072], ["Ga", 0.1667, 0.8333, 0.1072], ["Ga", 0.0, 0.0, 0.1072], ["Ga", 0.1667, 0.3333, 0.1072], ["Ga", 0.3333, 0.6667, 0.1072], ["Ga", 0.3333, 0.1667, 0.1072], ["Ga", 0.5, 0.5, 0.1072], ["Ga", 0.6667, 0.8333, 0.1072], ["Ga", 0.5, 0.0, 0.1072], ["Ga", 0.6667, 0.3333, 0.1072], ["Ga", 0.8333, 0.6667, 0.1072], ["Ga", 0.8333, 0.1667, 0.1072], ["N", 0.1667, 0.6667, 0.1204], ["N", 0.3333, 1.0, 0.1204], ["N", 0.1667, 0.1667, 0.1204], ["N", 0.3333, 0.5, 0.1204], ["N", 0.5, 0.8333, 0.1204], ["N", 0.5, 0.3333, 0.1204], ["N", 0.6667, 0.6667, 0.1204], ["N", 0.8333, 1.0, 0.1204], ["N", 0.6667, 0.1667, 0.1204], ["N", 0.8333, 0.5, 0.1204], ["N", 0.0, 0.8333, 0.1204], ["N", 1.0, 0.3333, 0.1204], ["Ga", 0.1667, 0.6667, 0.1607], ["Ga", 0.3333, 1.0, 0.1607], ["Ga", 0.1667, 0.1667, 0.1607], ["Ga", 0.3333, 0.5, 0.1607], ["Ga", 0.5, 0.8333, 0.1607], ["Ga", 0.5, 0.3333, 0.1607], ["Ga", 0.6667, 0.6667, 0.1607], ["Ga", 0.8333, 1.0, 0.1607], ["Ga", 0.6667, 0.1667, 0.1607], ["Ga", 0.8333, 0.5, 0.1607], ["Ga", 0.0, 0.8333, 0.1607], ["Ga", 1.0, 0.3333, 0.1607], ["N", 0.0, 0.5, 0.174], ["N", 0.1667, 0.8333, 0.174], ["N", 0.0, 0.0, 0.174], ["N", 0.1667, 0.3333, 0.174], ["N", 0.3333, 0.6667, 0.174], ["N", 0.3333, 0.1667, 0.174], ["N", 0.5, 0.5, 0.174], ["N", 0.6667, 0.8333, 0.174], ["N", 0.5, 0.0, 0.174], ["N", 0.6667, 0.3333, 0.174], ["N", 0.8333, 0.6667, 0.174], ["N", 0.8333, 0.1667, 0.174], ["Ga", 0.0, 0.5, 0.2143], ["Ga", 0.1667, 0.8333, 0.2143], ["Ga", 0.0, 0.0, 0.2143], ["Ga", 0.1667, 0.3333, 0.2143], ["Ga", 0.3333, 0.6667, 0.2143], ["Ga", 0.3333, 0.1667, 0.2143], ["Ga", 0.5, 0.5, 0.2143], ["Ga", 0.6667, 0.8333, 0.2143], ["Ga", 0.5, 0.0, 0.2143], ["Ga", 0.6667, 0.3333, 0.2143], ["Ga", 0.8333, 0.6667, 0.2143], ["Ga", 0.8333, 0.1667, 0.2143], ["N", 0.1667, 0.6667, 0.2275], ["N", 0.3333, 1.0, 0.2275], ["N", 0.1667, 0.1667, 0.2275], ["N", 0.3333, 0.5, 0.2275], ["N", 0.5, 0.8333, 0.2275], ["N", 0.5, 0.3333, 0.2275], ["N", 0.6667, 0.6667, 0.2275], ["N", 0.8333, 1.0, 0.2275], ["N", 0.6667, 0.1667, 0.2275], ["N", 0.8333, 0.5, 0.2275], ["N", 0.0, 0.8333, 0.2275], ["N", 1.0, 0.3333, 0.2275], ["H", 0.3333, 1.0, 0.2486], ["H", 0.1667, 0.1667, 0.2486], ["H", 0.3333, 0.5, 0.2486], ["H", 0.5, 0.8333, 0.2486], ["H", 0.6667, 0.6667, 0.2486], ["H", 0.6667, 0.1667, 0.2486], ["H", 0.8333, 0.5, 0.2486], ["H", 0.0, 0.8333, 0.2486], ["H", 1.0, 0.3333, 0.2486], ["O", 0.9224, 0.2227, 0.6697], ["Y", 0.0862, 0.8441, 0.8194], ["N", 0.3333, 0.419, 0.6127], ["Y", 0.7929, 0.3281, 0.6399], ["O", 0.7454, 0.2729, 0.728], ["Y", 0.805, 0.002, 0.6414], ["O", 0.2939, 0.8832, 0.8367], ["O", 0.6504, 0.3722, 0.6161], ["N", 0.9881, 0.9506, 0.9539], ["O", 0.1253, 0.8426, 0.9043], ["O", 0.8236, 0.0006, 0.7864], ["O", 0.6306, 0.2539, 0.6722], ["Y", 0.659, 0.097, 0.6979], ["O", 0.4437, 0.211, 0.8435], ["O", 0.3492, 0.138, 0.6174], ["O", 0.5161, 0.4828, 0.9598], ["Y", 0.9981, 0.9464, 0.9009], ["Y", 0.1351, 0.347, 0.6407], ["O", 0.844, 0.7676, 0.8123], ["O", 0.1578, 0.6991, 0.7246], ["O", 0.4751, 0.6413, 0.9124], ["Y", 0.0422, 0.6229, 0.7664], ["N", 0.524, 0.9194, 0.7922], ["O", 0.6195, 0.719, 0.7594], ["O", 0.7868, 0.013, 0.7217], ["Y", 0.6845, 0.0161, 0.8775], ["O", 0.1293, 0.8433, 0.7742], ["O", 0.7158, 0.882, 0.8475], ["Sr", 0.3447, 0.0199, 0.8802], ["O", 0.0364, 0.6138, 0.8126], ["O", 0.7673, 0.6858, 0.7004], ["N", 0.5535, 0.8763, 0.6708], ["O", 0.0128, 0.4564, 0.619], ["Y", 0.3558, 0.4137, 0.6983], ["Y", 0.7811, 0.6943, 0.6518], ["Sr", 0.0256, 0.4314, 0.7042], ["N", 0.5176, 0.9724, 0.9085], ["O", 0.1683, 0.356, 0.9585], ["O", 0.352, 0.1576, 0.9609], ["Y", 0.356, 0.8754, 0.7619], ["O", 0.4112, 0.6239, 0.7138], ["Sr", 0.4481, 0.9811, 0.6332], ["Y", 0.0537, 0.3006, 0.8815], ["O", 0.8876, 0.0825, 0.9015], ["N", 0.6359, 0.835, 0.958], ["O", 0.9143, 0.5611, 0.6739], ["Y", 0.467, 0.6725, 0.6418], ["Y", 0.1214, 0.8026, 0.9478], ["O", 0.0066, 0.9124, 0.8571], ["Y", 0.8342, 0.03, 0.9455], ["Y", 0.0157, 0.7764, 0.7031], ["Y", 0.6369, 0.7749, 0.7141], ["O", 0.1229, 0.0567, 0.8056], ["O", 0.6712, 0.1774, 0.8553], ["Y", 0.7797, 0.7004, 0.8565], ["Y", 0.9273, 0.0225, 0.8252], ["O", 0.8058, 0.7611, 0.9016], ["O", 0.1772, 0.865, 0.6165], ["Sr", 0.8687, 0.8164, 0.7626], ["O", 0.955, 0.401, 0.9059], ["N", 0.4174, 0.5999, 0.8242], ["N", 0.6794, 0.7872, 0.6216], ["O", 0.1762, 0.6491, 0.9288], ["Y", 0.266, 0.6735, 0.8222], ["N", 0.3283, 0.8385, 0.9748], ["O", 0.2483, 0.6482, 0.7763], ["N", 0.9595, 0.6007, 0.9696], ["O", 0.8978, 0.6636, 0.6188], ["O", 0.0646, 0.9736, 0.729], ["Y", 0.4231, 0.7839, 0.9337], ["O", 0.7068, 0.24, 0.7935], ["Y", 0.2189, 0.0993, 0.7655], ["Y", 0.1394, 0.0136, 0.6424], ["O", 0.2018, 0.8403, 0.6721], ["Y", 0.396, 0.5446, 0.8719], ["Sr", 0.2961, 0.2953, 0.8266], ["O", 0.1507, 0.3086, 0.7193], ["Y", 0.5102, 0.0877, 0.8168], ["N", 0.7329, 0.1298, 0.6175], ["Sr", 0.5806, 0.3386, 0.7659], ["Y", 0.3455, 0.3191, 0.9326], ["Y", 0.0981, 0.6687, 0.6389], ["Sr", 0.3711, 0.5279, 0.763], ["O", 0.4056, 0.0893, 0.7748], ["O", 0.2225, 0.5389, 0.6668], ["O", 0.509, 0.3896, 0.7214], ["Y", 0.0259, 0.4393, 0.9466], ["O", 0.9999, 0.2338, 0.8397], ["Y", 0.9996, 0.0948, 0.7026], ["O", 0.3497, 0.3136, 0.7786], ["O", 0.5778, 0.5214, 0.8649], ["Y", 0.7164, 0.4521, 0.7054], ["Y", 0.6134, 0.3495, 0.8714], ["Sr", 0.5669, 0.1638, 0.942], ["Y", 0.6531, 0.6691, 0.9344], ["O", 0.8461, 0.535, 0.8648], ["O", 0.5039, 0.2762, 0.9098], ["Y", 0.7105, 0.0813, 0.765], ["O", 0.0191, 0.0859, 0.6168], ["N", 0.9444, 0.9203, 0.6684], ["Y", 0.4579, 0.3384, 0.6375], ["N", 0.2558, 0.3223, 0.8899], ["O", 0.2427, 0.2409, 0.6643], ["O", 0.1754, 0.5452, 0.8643], ["O", 0.3318, 0.7241, 0.6168], ["O", 0.8668, 0.5863, 0.7401], ["Sr", 0.8798, 0.3693, 0.8287], ["Y", 0.3396, 0.7664, 0.6959], ["Y", 0.0503, 0.611, 0.8873], ["O", 0.4919, 0.9416, 0.726], ["O", 0.8306, 0.2147, 0.9618], ["O", 0.5382, 0.532, 0.6629], ["Y", 0.6112, 0.784, 0.8046]]}, "structure_after_r2scan": {"lattice_angstrom": [[9.567, 5.524, 0.0], [-9.567, 5.524, 0.0], [0.0, 0.0, 48.47]], "sites_fractional": [["Ga", 0.9963, 0.4856, 0.5795], ["Ga", 0.1662, 0.8381, 0.5795], ["Ga", 0.9982, 0.0157, 0.5786], ["Ga", 0.1913, 0.344, 0.5787], ["Ga", 0.3293, 0.6782, 0.5792], ["Ga", 0.3336, 0.1576, 0.5789], ["Ga", 0.4805, 0.4949, 0.5792], ["Ga", 0.6645, 0.8178, 0.5826], ["Ga", 0.5333, 0.0153, 0.5782], ["Ga", 0.6615, 0.3426, 0.5778], ["Ga", 0.8404, 0.6663, 0.5819], ["Ga", 0.8174, 0.1583, 0.5801], ["N", 0.1561, 0.6642, 0.5666], ["N", 0.3453, 0.9965, 0.5667], ["N", 0.1732, 0.1688, 0.5653], ["N", 0.3338, 0.5174, 0.5629], ["N", 0.5068, 0.8355, 0.5667], ["N", 0.4904, 0.3327, 0.5656], ["N", 0.6649, 0.6537, 0.5673], ["N", 0.8235, 0.9941, 0.5663], ["N", 0.6735, 0.1855, 0.5624], ["N", 0.8376, 0.5007, 0.5662], ["N", 0.9996, 0.843, 0.5672], ["N", 0.003, 0.3216, 0.5677], ["Ga", 0.1651, 0.666, 0.5259], ["Ga", 0.3356, 0.9994, 0.5259], ["Ga", 0.1676, 0.1668, 0.5252], ["Ga", 0.3338, 0.5024, 0.5241], ["Ga", 0.5013, 0.8332, 0.526], ["Ga", 0.4986, 0.3334, 0.5253], ["Ga", 0.6667, 0.6649, 0.5266], ["Ga", 0.8311, 0.9985, 0.5259], ["Ga", 0.6674, 0.1689, 0.5238], ["Ga", 0.8341, 0.5005, 0.5258], ["Ga", 0.9992, 0.8343, 0.5263], ["Ga", 0.0002, 0.3309, 0.5263], ["N", 0.0, 0.5, 0.5121], ["N", 0.1667, 0.8333, 0.5121], ["N", 0.0, 0.0, 0.5121], ["N", 0.1667, 0.3333, 0.5121], ["N", 0.3333, 0.6667, 0.5121], ["N", 0.3333, 0.1667, 0.5121], ["N", 0.5, 0.5, 0.5121], ["N", 0.6667, 0.8333, 0.5121], ["N", 0.5, 0.0, 0.5121], ["N", 0.6667, 0.3333, 0.5121], ["N", 0.8333, 0.6667, 0.5121], ["N", 0.8333, 0.1667, 0.5121], ["Ga", 0.0, 0.5, 0.4717], ["Ga", 0.1667, 0.8333, 0.4717], ["Ga", 0.0, 0.0, 0.4717], ["Ga", 0.1667, 0.3333, 0.4717], ["Ga", 0.3333, 0.6667, 0.4717], ["Ga", 0.3333, 0.1667, 0.4717], ["Ga", 0.5, 0.5, 0.4717], ["Ga", 0.6667, 0.8333, 0.4717], ["Ga", 0.5, 0.0, 0.4717], ["Ga", 0.6667, 0.3333, 0.4717], ["Ga", 0.8333, 0.6667, 0.4717], ["Ga", 0.8333, 0.1667, 0.4717], ["N", 0.1667, 0.6667, 0.4585], ["N", 0.3333, 1.0, 0.4585], ["N", 0.1667, 0.1667, 0.4585], ["N", 0.3333, 0.5, 0.4585], ["N", 0.5, 0.8333, 0.4585], ["N", 0.5, 0.3333, 0.4585], ["N", 0.6667, 0.6667, 0.4585], ["N", 0.8333, 1.0, 0.4585], ["N", 0.6667, 0.1667, 0.4585], ["N", 0.8333, 0.5, 0.4585], ["N", 0.0, 0.8333, 0.4585], ["N", 1.0, 0.3333, 0.4585], ["Ga", 0.1667, 0.6667, 0.4181], ["Ga", 0.3333, 1.0, 0.4181], ["Ga", 0.1667, 0.1667, 0.4181], ["Ga", 0.3333, 0.5, 0.4181], ["Ga", 0.5, 0.8333, 0.4181], ["Ga", 0.5, 0.3333, 0.4181], ["Ga", 0.6667, 0.6667, 0.4181], ["Ga", 0.8333, 1.0, 0.4181], ["Ga", 0.6667, 0.1667, 0.4181], ["Ga", 0.8333, 0.5, 0.4181], ["Ga", 0.0, 0.8333, 0.4181], ["Ga", 1.0, 0.3333, 0.4181], ["N", 0.0, 0.5, 0.4049], ["N", 0.1667, 0.8333, 0.4049], ["N", 0.0, 0.0, 0.4049], ["N", 0.1667, 0.3333, 0.4049], ["N", 0.3333, 0.6667, 0.4049], ["N", 0.3333, 0.1667, 0.4049], ["N", 0.5, 0.5, 0.4049], ["N", 0.6667, 0.8333, 0.4049], ["N", 0.5, 0.0, 0.4049], ["N", 0.6667, 0.3333, 0.4049], ["N", 0.8333, 0.6667, 0.4049], ["N", 0.8333, 0.1667, 0.4049], ["Ga", 0.0, 0.5, 0.3645], ["Ga", 0.1667, 0.8333, 0.3645], ["Ga", 0.0, 0.0, 0.3645], ["Ga", 0.1667, 0.3333, 0.3645], ["Ga", 0.3333, 0.6667, 0.3645], ["Ga", 0.3333, 0.1667, 0.3645], ["Ga", 0.5, 0.5, 0.3645], ["Ga", 0.6667, 0.8333, 0.3645], ["Ga", 0.5, 0.0, 0.3645], ["Ga", 0.6667, 0.3333, 0.3645], ["Ga", 0.8333, 0.6667, 0.3645], ["Ga", 0.8333, 0.1667, 0.3645], ["N", 0.1667, 0.6667, 0.3513], ["N", 0.3333, 1.0, 0.3513], ["N", 0.1667, 0.1667, 0.3513], ["N", 0.3333, 0.5, 0.3513], ["N", 0.5, 0.8333, 0.3513], ["N", 0.5, 0.3333, 0.3513], ["N", 0.6667, 0.6667, 0.3513], ["N", 0.8333, 1.0, 0.3513], ["N", 0.6667, 0.1667, 0.3513], ["N", 0.8333, 0.5, 0.3513], ["N", 0.0, 0.8333, 0.3513], ["N", 1.0, 0.3333, 0.3513], ["H", 0.3333, 1.0, 0.3303], ["H", 0.1667, 0.1667, 0.3303], ["H", 0.3333, 0.5, 0.3303], ["H", 0.5, 0.8333, 0.3303], ["H", 0.6667, 0.6667, 0.3303], ["H", 0.6667, 0.1667, 0.3303], ["H", 0.8333, 0.5, 0.3303], ["H", 0.0, 0.8333, 0.3303], ["H", 1.0, 0.3333, 0.3303], ["Ga", 0.9909, 0.5122, 0.0025], ["Ga", 0.1869, 0.8344, 0.0049], ["Ga", 0.0053, 0.9933, 0.9925], ["Ga", 0.1674, 0.3372, 0.9966], ["Ga", 0.3327, 0.6794, 0.001], ["Ga", 0.3299, 0.1642, 0.9984], ["Ga", 0.5055, 0.5009, 0.9964], ["Ga", 0.6606, 0.8241, 0.9959], ["Ga", 0.4757, 0.9752, 0.001], ["Ga", 0.6584, 0.3281, 0.0087], ["Ga", 0.8507, 0.656, 0.997], ["Ga", 0.8314, 0.1697, 0.9981], ["N", 0.1639, 0.6593, 0.017], ["N", 0.3363, 0.0103, 0.0166], ["N", 0.1629, 0.1673, 0.0106], ["N", 0.3377, 0.5063, 0.0102], ["N", 0.5054, 0.8301, 0.0152], ["N", 0.4934, 0.3327, 0.0134], ["N", 0.678, 0.6645, 0.0099], ["N", 0.8346, 0.9991, 0.0091], ["N", 0.6548, 0.1555, 0.011], ["N", 0.8217, 0.4907, 0.0175], ["N", 0.0097, 0.8319, 0.0113], ["N", 0.9985, 0.3398, 0.0111], ["Ga", 0.1669, 0.6655, 0.0558], ["Ga", 0.3342, 0.0026, 0.0553], ["Ga", 0.1648, 0.1657, 0.0516], ["Ga", 0.3339, 0.5008, 0.052], ["Ga", 0.5016, 0.8325, 0.0543], ["Ga", 0.496, 0.3334, 0.054], ["Ga", 0.6687, 0.6664, 0.0514], ["Ga", 0.8338, 0.9984, 0.051], ["Ga", 0.6654, 0.1627, 0.0537], ["Ga", 0.8335, 0.5014, 0.0562], ["Ga", 0.0005, 0.8341, 0.0523], ["Ga", 0.0008, 0.3344, 0.0524], ["N", 0.0, 0.5, 0.0668], ["N", 0.1667, 0.8333, 0.0668], ["N", 0.0, 0.0, 0.0668], ["N", 0.1667, 0.3333, 0.0668], ["N", 0.3333, 0.6667, 0.0668], ["N", 0.3333, 0.1667, 0.0668], ["N", 0.5, 0.5, 0.0668], ["N", 0.6667, 0.8333, 0.0668], ["N", 0.5, 0.0, 0.0668], ["N", 0.6667, 0.3333, 0.0668], ["N", 0.8333, 0.6667, 0.0668], ["N", 0.8333, 0.1667, 0.0668], ["Ga", 0.0, 0.5, 0.1072], ["Ga", 0.1667, 0.8333, 0.1072], ["Ga", 0.0, 0.0, 0.1072], ["Ga", 0.1667, 0.3333, 0.1072], ["Ga", 0.3333, 0.6667, 0.1072], ["Ga", 0.3333, 0.1667, 0.1072], ["Ga", 0.5, 0.5, 0.1072], ["Ga", 0.6667, 0.8333, 0.1072], ["Ga", 0.5, 0.0, 0.1072], ["Ga", 0.6667, 0.3333, 0.1072], ["Ga", 0.8333, 0.6667, 0.1072], ["Ga", 0.8333, 0.1667, 0.1072], ["N", 0.1667, 0.6667, 0.1204], ["N", 0.3333, 1.0, 0.1204], ["N", 0.1667, 0.1667, 0.1204], ["N", 0.3333, 0.5, 0.1204], ["N", 0.5, 0.8333, 0.1204], ["N", 0.5, 0.3333, 0.1204], ["N", 0.6667, 0.6667, 0.1204], ["N", 0.8333, 1.0, 0.1204], ["N", 0.6667, 0.1667, 0.1204], ["N", 0.8333, 0.5, 0.1204], ["N", 0.0, 0.8333, 0.1204], ["N", 1.0, 0.3333, 0.1204], ["Ga", 0.1667, 0.6667, 0.1607], ["Ga", 0.3333, 1.0, 0.1607], ["Ga", 0.1667, 0.1667, 0.1607], ["Ga", 0.3333, 0.5, 0.1607], ["Ga", 0.5, 0.8333, 0.1607], ["Ga", 0.5, 0.3333, 0.1607], ["Ga", 0.6667, 0.6667, 0.1607], ["Ga", 0.8333, 1.0, 0.1607], ["Ga", 0.6667, 0.1667, 0.1607], ["Ga", 0.8333, 0.5, 0.1607], ["Ga", 0.0, 0.8333, 0.1607], ["Ga", 1.0, 0.3333, 0.1607], ["N", 0.0, 0.5, 0.174], ["N", 0.1667, 0.8333, 0.174], ["N", 0.0, 0.0, 0.174], ["N", 0.1667, 0.3333, 0.174], ["N", 0.3333, 0.6667, 0.174], ["N", 0.3333, 0.1667, 0.174], ["N", 0.5, 0.5, 0.174], ["N", 0.6667, 0.8333, 0.174], ["N", 0.5, 0.0, 0.174], ["N", 0.6667, 0.3333, 0.174], ["N", 0.8333, 0.6667, 0.174], ["N", 0.8333, 0.1667, 0.174], ["Ga", 0.0, 0.5, 0.2143], ["Ga", 0.1667, 0.8333, 0.2143], ["Ga", 0.0, 0.0, 0.2143], ["Ga", 0.1667, 0.3333, 0.2143], ["Ga", 0.3333, 0.6667, 0.2143], ["Ga", 0.3333, 0.1667, 0.2143], ["Ga", 0.5, 0.5, 0.2143], ["Ga", 0.6667, 0.8333, 0.2143], ["Ga", 0.5, 0.0, 0.2143], ["Ga", 0.6667, 0.3333, 0.2143], ["Ga", 0.8333, 0.6667, 0.2143], ["Ga", 0.8333, 0.1667, 0.2143], ["N", 0.1667, 0.6667, 0.2275], ["N", 0.3333, 1.0, 0.2275], ["N", 0.1667, 0.1667, 0.2275], ["N", 0.3333, 0.5, 0.2275], ["N", 0.5, 0.8333, 0.2275], ["N", 0.5, 0.3333, 0.2275], ["N", 0.6667, 0.6667, 0.2275], ["N", 0.8333, 1.0, 0.2275], ["N", 0.6667, 0.1667, 0.2275], ["N", 0.8333, 0.5, 0.2275], ["N", 0.0, 0.8333, 0.2275], ["N", 1.0, 0.3333, 0.2275], ["H", 0.3333, 1.0, 0.2486], ["H", 0.1667, 0.1667, 0.2486], ["H", 0.3333, 0.5, 0.2486], ["H", 0.5, 0.8333, 0.2486], ["H", 0.6667, 0.6667, 0.2486], ["H", 0.6667, 0.1667, 0.2486], ["H", 0.8333, 0.5, 0.2486], ["H", 0.0, 0.8333, 0.2486], ["H", 1.0, 0.3333, 0.2486], ["O", 0.8889, 0.2024, 0.6659], ["Y", 0.0624, 0.819, 0.8209], ["N", 0.3232, 0.4103, 0.6128], ["Y", 0.7664, 0.2979, 0.6392], ["O", 0.7247, 0.2563, 0.7256], ["Y", 0.7775, 0.9806, 0.6407], ["O", 0.2754, 0.8669, 0.8374], ["O", 0.6393, 0.3615, 0.6156], ["N", 0.9947, 0.957, 0.9534], ["O", 0.1148, 0.8413, 0.9038], ["O", 0.8053, 0.977, 0.7857], ["O", 0.6006, 0.2255, 0.6702], ["Y", 0.632, 0.0708, 0.6978], ["O", 0.4467, 0.2232, 0.8414], ["O", 0.3292, 0.1264, 0.6171], ["O", 0.5153, 0.4707, 0.9591], ["Y", 0.0106, 0.9687, 0.9002], ["Y", 0.1164, 0.3277, 0.64], ["O", 0.8224, 0.75, 0.8142], ["O", 0.1428, 0.6774, 0.7263], ["O", 0.4213, 0.6002, 0.9156], ["Y", 0.0251, 0.598, 0.7676], ["N", 0.5027, 0.8939, 0.7935], ["O", 0.6029, 0.6997, 0.7597], ["O", 0.7641, 0.9916, 0.7208], ["Y", 0.6785, 0.0089, 0.8776], ["O", 0.1059, 0.8172, 0.7753], ["O", 0.7009, 0.872, 0.8473], ["Sr", 0.3458, 0.0139, 0.8808], ["O", 0.0227, 0.5947, 0.8139], ["O", 0.7535, 0.6684, 0.7008], ["N", 0.5321, 0.8543, 0.6711], ["O", 0.9896, 0.4372, 0.6186], ["Y", 0.331, 0.3918, 0.6975], ["Y", 0.7638, 0.6788, 0.6519], ["Sr", 0.9943, 0.4009, 0.7039], ["N", 0.5117, 0.9564, 0.9086], ["O", 0.1678, 0.3561, 0.9585], ["O", 0.3482, 0.1547, 0.9611], ["Y", 0.3345, 0.8479, 0.7627], ["O", 0.3931, 0.5998, 0.7148], ["Sr", 0.4102, 0.9557, 0.6366], ["Y", 0.037, 0.2924, 0.8803], ["O", 0.8824, 0.0888, 0.9004], ["N", 0.6185, 0.8099, 0.9575], ["O", 0.8913, 0.5378, 0.6732], ["Y", 0.4473, 0.6511, 0.6412], ["Y", 0.1088, 0.797, 0.9473], ["O", 0.9886, 0.9022, 0.8577], ["Y", 0.8148, 0.9984, 0.9428], ["Y", 0.9973, 0.7442, 0.7047], ["Y", 0.6182, 0.7518, 0.7142], ["O", 0.1028, 0.0332, 0.8059], ["O", 0.6508, 0.1649, 0.8561], ["Y", 0.7682, 0.7078, 0.8607], ["Y", 0.91, 0.0079, 0.8245], ["O", 0.7954, 0.8059, 0.9044], ["O", 0.1627, 0.8521, 0.6174], ["Sr", 0.848, 0.7872, 0.7636], ["O", 0.9429, 0.3973, 0.905], ["N", 0.4084, 0.5748, 0.8265], ["N", 0.6605, 0.7688, 0.621], ["O", 0.1611, 0.6424, 0.928], ["Y", 0.2566, 0.6567, 0.8232], ["N", 0.3223, 0.8377, 0.9741], ["O", 0.2298, 0.6212, 0.7778], ["N", 0.9496, 0.5909, 0.9689], ["O", 0.8852, 0.6577, 0.6188], ["O", 0.0402, 0.9447, 0.7287], ["Y", 0.4077, 0.7707, 0.9348], ["O", 0.6854, 0.2129, 0.7923], ["Y", 0.193, 0.0669, 0.7655], ["Y", 0.1151, 0.0032, 0.6408], ["O", 0.1811, 0.8058, 0.6731], ["Y", 0.3742, 0.5175, 0.8737], ["Sr", 0.2755, 0.2747, 0.8245], ["O", 0.1212, 0.2809, 0.7169], ["Y", 0.4915, 0.0685, 0.8168], ["N", 0.6805, 0.0896, 0.6126], ["Sr", 0.5521, 0.3031, 0.7641], ["Y", 0.3308, 0.308, 0.9331], ["Y", 0.0726, 0.6498, 0.6387], ["Sr", 0.357, 0.5076, 0.7629], ["O", 0.3825, 0.0614, 0.775], ["O", 0.2076, 0.5131, 0.6676], ["O", 0.4875, 0.3674, 0.7201], ["Y", 0.0158, 0.429, 0.9456], ["O", 0.9759, 0.219, 0.8386], ["Y", 0.9743, 0.0642, 0.7026], ["O", 0.3229, 0.2842, 0.7763], ["O", 0.5828, 0.535, 0.8825], ["Y", 0.6945, 0.4314, 0.7045], ["Y", 0.6032, 0.347, 0.8723], ["Sr", 0.5599, 0.1523, 0.9418], ["Y", 0.6218, 0.6404, 0.9283], ["O", 0.8345, 0.5389, 0.8656], ["O", 0.4843, 0.2485, 0.9083], ["Y", 0.6848, 0.0486, 0.7648], ["O", 0.0024, 0.0837, 0.6159], ["N", 0.9186, 0.9071, 0.6662], ["Y", 0.4445, 0.3233, 0.6376], ["N", 0.2291, 0.2888, 0.8897], ["O", 0.2229, 0.2224, 0.6629], ["O", 0.1671, 0.5333, 0.8649], ["O", 0.3155, 0.7081, 0.617], ["O", 0.8569, 0.5658, 0.7389], ["Sr", 0.8541, 0.3496, 0.828], ["Y", 0.3186, 0.7365, 0.6965], ["Y", 0.0435, 0.6071, 0.8868], ["O", 0.4726, 0.9181, 0.7272], ["O", 0.8252, 0.1949, 0.96], ["O", 0.5218, 0.5151, 0.6634], ["Y", 0.597, 0.7626, 0.8057]]}, "definitions": "The barrier for holes is the channel's valence edge less the insulator's, and that for electrons is the insulator's conduction edge less the channel's. By our own rule, the glass's valence edge passes over one filled level for every 20 anions, which in oxides usually puts it 0.2 to 0.7 eV under the highest, and with nitrogen can put it further. Its conduction edge passes over up to as many empty levels that are spread over fewer than ten atoms.", "run_times": ["r²SCAN and HSE06 on the channel's crystal (4 atoms): 11 s on 16 vCPUs (Intel Xeon).", "melt, quench and vibrations of the glass with PET-MAD, 6 runs (100 atoms): 846 to 2,064 s each on 4 vCPUs (AMD EPYC, Intel Xeon).", "r²SCAN relaxation of the glass in the DFT code, 6 runs (100 atoms): 187 to 1,008 s each on 16 vCPUs (Intel Xeon).", "levels of the glass in the DFT code, once with HSE06 and twice with dielectric-dependent PBE0, 6 runs (100 atoms): 358 to 815 s each on 16 vCPUs (Intel Xeon).", "melt and quench of the insulator on the channel with PET-MAD, 10 runs (281 atoms): 1,152 to 2,495 s each on 16 vCPUs (AMD EPYC, Intel Xeon).", "r²SCAN relaxation of the stack in the DFT code, 10 runs (371 atoms): 714 to 1,581 s each on 16 vCPUs (Intel Xeon)."]}